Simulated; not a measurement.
{"formula": "CsCdBr3", "space_group": "P6_3/mmc", "property": "effective masses", "method": {"name": "r²SCAN+rVV10 without spin–orbit coupling or phonons, as the bare bands' conductivity masses, averaged over each edge's carriers at 300 K", "program": "The DFT code and BoltzTraP2 26.3.1", "known_error": "In our tests against HSE06 with spin–orbit coupling, r²SCAN's mean masses were 8% off for the electrons of 12 semiconductors and 13% off for the holes of nine, which were mostly too light."}, "notes": ["A carrier's mass is the harmonic mean over directions.", "The distance to the next band is the least at one k-point, among the states within 0.1 eV of the edge.", "Spin–orbit coupling splits a degenerate valence top, and can make the holes' density-of-states mass lighter.", "The remaining notes are on the crystal's structure and ground state.", "The gap of a halide in r²SCAN+rVV10 is typically 25 to 35% too narrow, by our tests."], "structure": {"cell": {"a": 7.637, "c": 6.656}, "sites": [["Cs", "2c", "1/3", "2/3", 0.25], ["Cd", "2a", 0, 0, 0], ["Br", "6h", 0.8321, 0.6642, 0.25]], "relaxed_in": "r²SCAN+rVV10", "starting_structure": "a measured one from the Crystallography Open Database"}, "values": {"electron_mass_mₑ": 0.35, "electron_masses_by_direction_mₑ": {"in the ab plane": 0.32, "along c": 0.43}, "electron_density_of_states_mass_mₑ": 0.34, "effective_density_of_conduction_states_at_300_K_per_cm3": 5e+18, "conduction_bottom_at": "Γ", "distance_to_the_next_conduction_band_eV": 0.37, "hole_mass_mₑ": 1.5, "hole_masses_by_direction_mₑ": {"in the ab plane": 1.2, "along c": 2.4}, "hole_density_of_states_mass_mₑ": 5.6, "effective_density_of_valence_states_at_300_K_per_cm3": 3.4e+20, "valence_top_at": "Γ", "distance_to_the_next_valence_band_eV": 0.0}, "ground_state": {"method": "r²SCAN+rVV10", "program": "dft", "energy_above_hull_meV_per_atom": 0, "magnetic_order": "none"}, "notes_on_the_results": {"notes": ["Two bands meet at the valence top.", "The remaining notes are on the crystal's structure and ground state.", "The crystal's relaxation began in space group P6_3mc with 10 atoms in the primitive cell, and ended within 0.03 Å of the higher symmetry of space group P6_3/mmc."]}, "run_times": {"this_property": ["r²SCAN+rVV10 single point with band energies (10 atoms, 36 k-points, bands at 28 k-points): 13 s on 4 vCPUs (AMD EPYC).", "r²SCAN+rVV10 single point with band energies, 4 runs (10 atoms, 36 k-points): from 16 s (bands at 136 k-points) to 19 s (bands at 320 k-points) on 16 vCPUs (AMD EPYC), summing to 69 s.", "BoltzTraP2, band interpolation and Boltzmann transport (10 atoms, 8 bands, 378 irreducible k-points): 6 s on 4 vCPUs (AMD EPYC).", "Together these used 20 vCPU-minutes."]}}